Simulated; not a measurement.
{"formula": "ScAlO3", "space_group": "Pnma", "property": "point defect", "of": {"defect": "Al on Sc's site"}, "method": {"name": "r²SCAN supercell at one k-point, searched from several starting structures in PBEsol, relaxed in VASP, given its energies by single points in our DFT code, corrected for its size, and set against HSE06's band edges", "program": "VASP 6.6.1 for the supercells' structures, with our DFT code for their energies, our DFT code for the band edges and the permittivity, and pydefect 0.10.1 for the correction", "known_error": "This sort of defect wasn't checked systematically, but donors' levels deeper than 0.1 eV were 0.4 eV from measured ones on average, and anion vacancies' 0.6 eV, and localised holes were up to 0.8 eV too deep; formation energies were 0.5 eV off for Schottky and Frenkel pairs, nearly all in halides, and a like calculation of neutral oxygen vacancies was 0.8 eV off. All those tests but the oxygen vacancies' had VASP's energies for the supercells, and not our DFT code's. The cells weren't relaxed again in our DFT code, which would usually change the energies only slightly. A capture's relaxation and emission peak are more sensitive to that."}, "notes": ["Charges from +2 to −2 were calculated, in a supercell of 80 atoms whose images lie 9.9 Å apart. There, at one mean-value k-point, away from Γ, VASP relaxed 15 defect structures with PBEsol, and then, with r²SCAN, the best at each charge that the defect held. A relaxation stops, often at its first step in the second functional, once it is predicted to gain under 4 meV more in the first or 8 meV in the second, and that gain is counted. One that runs out of steps may have up to 50 meV left. The size correction (after Kumagai and Oba) uses a static permittivity of 16 to 20 by axis.", "O₂ is taken as no richer than at 1000 K and 1 bar, and all else is at 0 K.", "The remaining notes are on the crystal's structure and ground state.", "The gap in r²SCAN is typically 20 to 30% too narrow, by our tests."], "caution": "Some of these results are doubtful; see the notes after them.", "structure": {"cell": {"a": 5.223, "b": 7.211, "c": 4.929}, "sites": [["Sc", "4c", 0.0695, 0.25, 0.4784], ["Al", "4a", 0, 0, 0], ["O", "4c", 0.4555, 0.25, 0.6208], ["O", "8d", 0.1947, 0.5617, 0.6915]], "relaxed_in": "r²SCAN", "starting_structure": "a measured one from the Crystallography Open Database"}, "values": {"host_band_gap_eV": 6.57, "stable_charges": null, "transition_levels": [{"charges": "+2/+1", "above_valence_band_eV": null, "below_conduction_band_eV": null}, {"charges": "+1/0", "above_valence_band_eV": null, "below_conduction_band_eV": null}], "formation_energy_with_fermi_level_at_valence_band_top_eV": {"+2": null, "+1": 0.44, "0": 1.16}, "formation_energy_with_fermi_level_in_mid_gap_eV": 1.16, "growth_for_these_energies": {"favours_the_defect": "most", "chemical_potentials_from_elements_at_0_K_eV": {"Al": -6.62, "Sc": -8.0}, "in_equilibrium_with": ["the phases into which the crystal would decompose, in its place", "solid Al₂O₃ from the Materials Project"]}, "unpaired_electrons": {"+2": null, "+1": 1, "0": 0}, "capture_of_a_carrier": {"charge_before": 1, "captures": "electron", "zero_phonon_line_eV": 5.85, "relaxation_energy_eV": 1.56, "mean_phonon_energy_meV": 65, "huang_rhys_factor": 24.1, "classical_barrier_to_nonradiative_capture_eV": 2.95, "emission_peak_if_radiative_eV": 4.29, "emission_width_at_300_K_eV": 0.81}}, "ground_state": {"method": "r²SCAN", "program": "our DFT code", "energy_above_hull_meV_per_atom": 15, "magnetic_order": "none"}, "notes_on_the_results": {"notes": ["Aligned by the mean electrostatic potential, HSE06's valence-band top lies 0.77 eV below r²SCAN's, and its conduction-band bottom 0.59 eV above r²SCAN's, whose gap is 5.22 eV with the supercell's settings. Unless it is said below, a deep level stays put while those edges move, so its depth changes by that edge's shift.", "The formation energies and levels are from single points in our DFT code with r²SCAN, at the same k-point, on the structures that VASP relaxed: the perfect cell's and the defect's at charges of +2, 0 and −1, and also as the trapped hole distorts it. The elements' energies are our DFT code's too, as the chemical potentials are. The structures, the spins, the orbitals that decide which states count and the relaxation that follows a capture are VASP's. So are r²SCAN's own gap and band edges above, and the energy by which the perfect crystal traps a carrier, which therefore compares only roughly with the energies here.", "The level (+2/+1) isn't settled, since if the localised hole comes out too deep, it comes out too near the valence band. At the level (+1/0) the hole is localised on a pair of O that were 2.59 Å apart. Its energy is taken from the orbital that it empties, in the distorted cell with that orbital filled, since r²SCAN would spread it out, and moves with the valence-band top from r²SCAN to HSE06.", "At a charge of 0, it has 4 O at 1.81 to 1.97 Å, where Sc had 6 O at 2.06 to 2.31 Å (of which 2 O are now 2.62 to 2.67 Å away). At a charge of +2, it has 5 O at 1.84 to 1.92 Å, where Sc had 6 O at 2.06 to 2.31 Å (of which 1 O is now 2.36 Å away), and lies 0.6 Å off the site, and one O atom has moved 1.0 Å towards the defect's site. At a charge of +1 the defect has the localised hole. It is shared by two O, which close from 2.59 to 2.27 Å and hold 53% and 30% of its orbital.", "These energies put the crystal 15 meV per atom above its competing phases of other formulas, which is within the functional's error, so it is taken as level with them, which narrows the chemical potentials' range or fixes them.", "At a charge of +1 the defect can capture an electron from the conduction-band bottom, which frees 5.85 eV. The atoms then move, by 3.2 amu^½ Å in mass-weighted distance, and give 1.56 eV to phonons, so the emission peaks at 4.29 eV. Of that relaxation, 0.40 eV is the correction for the cell's size, mostly for the ions' polarisation beyond it. The motion and its forces are only those within the cell. By the forces that set off that motion, the phonons' mean energy is 65 meV, and so the Huang–Rhys factor is 24. That makes the band 0.75 eV wide at half its height in the cold, and 0.81 eV at 300 K. The two states' parabolas cross 3.0 eV up, which is the classical barrier to capture without light. Any error in HSE06's gap passes into these energies. Stiff modes rule the phonons' mean energy, so the Huang–Rhys factor is a lower bound. The electron is taken from its band's edge, though by this method it first traps itself in this crystal, by 0.58 eV, which would lower the zero-phonon line by as much. In our tests in GaN, this method's emission peaks were 0.15 to 0.9 eV too low.", "These further numbers aren't settled. A state at a charge of −1 isn't counted, since a carrier is too loosely held for this method to be trusted on its energy. If it is counted, then by r²SCAN's own states, at +2, 0 and −1, without the trapped one, (0/−1) lies 0.04 eV below the conduction-band bottom. A carrier in a wide orbital is counted from its band edge there, and moves with it from r²SCAN to HSE06. The energy of so spread an electron depends on the cell. At its one k-point, the perfect crystal's lowest empty level lies 0.02 eV above the conduction-band bottom.", "By this method a hole also traps itself in the perfect crystal, by 0.43 eV, so no more than the rest of its depth binds it to the defect.", "The charge +1 came out stable by no more than this method's error, so it may not be stable at all. An electron that might trap itself beside it wasn't sought. This Al has no valence electron left to give once the defect's charge is 0, so at +2 the further holes are on the host's atoms, some of which may have formed a new bond. Only the nearest neighbours are listed, so longer bonds may be left out. HSE06 often makes so wide a gap too narrow, by a few tenths of an eV or, in the widest, by over 2 eV, so levels may lie further from one edge or both than is given, and one just inside the true gap may be missed. The edges' error also passes into the formation energies of charged states, and of those with a shallow or localised carrier.", "With two or more holes, this defect may have a lower structure than the search found, since the atoms around it can then bond or move in more ways than were tried. So the values that this is likeliest to change aren't given, and the others are for the structures that were found."]}, "run_times": {"this_property": ["Our DFT code, r²SCAN single point, 6 runs: from 7 s (20 atoms, 72 k-points) to 39 s (80 atoms, 1 k-point, spin-polarised, charged cell) on 4 vCPUs, summing to 2.0 min.", "Our DFT code, HSE06 single point with band energies (20 atoms, 36 k-points, bands at 4 k-points): 47 s on 16 vCPUs (AMD EPYC).", "Our DFT code, r²SCAN single point with band energies, 2 runs (20 atoms, 96 k-points): 12 s (bands at 14 k-points) and 13 s (bands at 4 k-points) on 4 vCPUs.", "Our DFT code, r²SCAN DFPT Γ-point phonons, permittivity and Born charges with their ground state (20 atoms, 72 k-points, further k-points of its own for the field's response): 28 s on 16 vCPUs (AMD EPYC).", "pydefect, finite-size charge corrections, 24 runs: 2 to 4 s each on 4 vCPUs, summing to 56 s.", "Its runs, timed or not, include those on the perfect crystal, and any on an element, but not those behind its hull of competing phases."]}}